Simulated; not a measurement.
{"material": "amorphous SiO₂/largely crystalline HfO₂ with an oxide layer of 75% P and 25% In", "family": "dipole layers between amorphous silica and largely crystalline hafnia", "design": {"dopant": "P", "codopant": "In", "share": 25}, "added_cations_1e14_per_cm2": {"In": 1.81, "P": 5.44}, "method": "Learned potentials made this structure. NEP89 quenched the two films, and PET-MAD relaxed them, and then, with every mass set to 25 u, melted the middle of the stack at 5000 K, held it at 3200 K for 4.5 ps, cooled it to 1400 K in 9 ps and then to 100 K, and relaxed it. r²SCAN at 500 eV (PAW, Γ point, dipole correction) then relaxed it for up to 12 steps, towards 0.12 eV/Å. Atoms tagged 0 stayed where the potentials put them, and those tagged 2 moved as one body. The undoped stacks' and crystalline oxides' values were calculated beforehand in the DFT code, with the same PAW files. A threshold shift is the vacuum step of a blank, which is the same stack with a layer of HfO₂, less this stack's. In trials with P alone, no chain of bonds joined the silica to the hafnia in 3 of 16 cells. The shift of such a cell is that of two separate faces with the oxide between them, and not of a bonded gate stack.", "check_against_measurements": "This method missed its check: for six elements, differences between mean shifts were 0.32 V off, where 0.25 was allowed and predicting no change gives 0.44. That supports a large change's direction, and not its size. The other quantities are unchecked. No measured shift was compared for In. No measured shift was compared for P.", "limits": "There is no silicon channel, gate metal or fixed charge, and the layer was put at the interface by hand. The potentials have no explicit long-range electrostatics. PET-MAD's energies favour large dipoles more than r²SCAN's do, so it probably exaggerates differences between layers. The slab's free faces can set its gap. The melt's height is fixed by an assumed volume for each oxide, which the added thickness mostly repeats.", "note": "This is one small glass. Its step scatters from glass to glass by 0.6 to 1.2 V, depending on the layer, so only the mean of many is a prediction. A state's shares are as the DFT code divides it among the atoms, and another division would give other shares.", "zero_of_the_shifts": "The blank only adds HfO₂ to HfO₂, which should shift nothing, yet its vacuum step lies 0.26 ± 0.05 V from that of the stack with no layer, for an unknown cause. So the zero of these shifts is unsure by about that much, and those from the blank were mostly more negative than the measured ones.", "threshold_shift_of_all_cells_V": {"mean": -0.354, "standard_error": 0.098, "cells": 124, "mean_from_the_stack_with_no_layer": -0.081}, "r2SCAN": {"vacuum_step_hafnia_less_silica_eV": -2.798, "slab_gap_eV": 2.794, "highest_filled_state_shares": {"Si": 0.05, "O": 0.95, "Hf": 0.0, "P": 0.0, "In": 0.0}, "lowest_empty_state_shares": {"Si": 0.0, "O": 0.51, "Hf": 0.08, "P": 0.03, "In": 0.37}, "threshold_shift_V": 0.957, "largest_force_left_eV_per_angstrom": 0.055, "dopants": {"In": {"effective_coordination_number": 4.39, "oxygen_bond_angstrom": 2.1, "share_of_its_oxygens_on_Si": 0.0, "share_of_its_oxygens_on_Hf": 0.33}, "P": {"effective_coordination_number": 3.91, "oxygen_bond_angstrom": 1.536, "share_of_its_oxygens_on_Si": 0.22, "share_of_its_oxygens_on_Hf": 0.43}}, "Si_O_Si_bridges": 45, "oxygens_on_one_Si": 7, "O_O_bonds": 0}, "structure_from_the_learned_potentials": {"cell_angstrom": [10.5, 10.5, 30.0], "elements": "Si O O O O Si Si O O O Si O Si O O Si Si O Si Si O O O O O O O Si O O Si O O O O O O O Si O Si Si O O Si O Si O O O O Si O O O O Si O O O Si O O Si O O Si O O Si Si Si O O O O Hf O O Hf Hf O O O O O Hf O O O O O Hf O O O Hf O O O O O O Hf O O Hf Hf Hf O O O O O Hf O O Hf Hf Hf O O Hf O O Hf O O O O Hf Hf O O Hf O Hf O Hf Hf O Hf Hf O P O O O O O P O O O O O O P P O P In P O O O O O O In", "tags": "11111010010010001101010101001101001111001001101010010010000111100101101111211121121112111212112221221111212212122111111222222121212211222212222211111111111111111111111111", "positions_angstrom": [[7.7, 4.309, 14.236], [6.755, 10.022, 11.476], [1.338, 8.037, 11.18], [9.238, 9.539, 12.116], [6.961, 5.062, 11.153], [1.683, 9.349, 5.826], [9.106, 7.032, 9.43], [3.358, 4.165, 8.422], [4.925, 0.256, 5.584], [8.423, 8.408, 9.892], [9.61, 0.079, 6.011], [5.833, 0.377, 8.051], [4.012, 2.117, 11.313], [0.012, 7.313, 8.703], [5.95, 8.423, 5.255], [5.747, 9.278, 8.321], [8.734, 2.361, 9.904], [2.807, 2.522, 12.414], [7.364, 8.308, 6.099], [6.542, 3.556, 11.606], [2.105, 6.207, 7.67], [8.166, 5.598, 13.392], [8.967, 1.576, 5.833], [9.661, 1.385, 13.178], [4.511, 8.769, 7.375], [5.421, 8.95, 9.84], [7.072, 8.589, 7.682], [4.584, 9.181, 5.781], [9.498, 1.051, 10.477], [3.491, 7.834, 20.839], [1.116, 0.447, 8.132], [4.962, 3.418, 11.358], [8.209, 4.13, 6.523], [3.106, 8.949, 5.103], [7.5, 7.643, 12.097], [1.15, 5.429, 11.852], [7.338, 2.513, 10.7], [4.811, 0.832, 11.773], [8.014, 2.541, 6.755], [8.266, 6.064, 8.423], [7.944, 8.977, 11.349], [0.682, 6.831, 7.298], [0.907, 7.991, 6.22], [1.084, 0.105, 11.949], [5.067, 9.733, 11.312], [1.533, 2.036, 8.117], [10.002, 0.434, 11.91], [8.243, 2.182, 8.327], [1.207, 4.844, 9.458], [2.145, 10.183, 7.138], [6.48, 2.259, 6.347], [1.839, 9.584, 10.919], [10.131, 0.107, 7.568], [10.202, 5.732, 6.642], [6.864, 3.366, 13.207], [7.892, 6.78, 5.93], [8.597, 5.654, 6.874], [3.987, 2.076, 7.157], [8.492, 9.428, 5.691], [9.509, 6.106, 10.692], [0.12, 4.922, 10.631], [3.195, 6.332, 10.253], [9.737, 3.567, 10.419], [5.31, 1.259, 6.788], [0.48, 10.253, 5.132], [3.402, 1.97, 9.833], [3.064, 2.584, 8.355], [1.299, 10.154, 9.508], [3.408, 9.543, 11.004], [2.675, 5.5, 8.99], [2.153, 6.685, 11.503], [7.087, 6.166, 12.324], [5.399, 5.249, 19.469], [7.698, 6.836, 16.831], [1.953, 9.233, 23.083], [7.185, 0.217, 21.152], [10.15, 2.052, 14.894], [3.858, 0.059, 21.218], [8.951, 9.233, 23.081], [4.099, 1.838, 17.618], [1.858, 6.53, 20.876], [3.703, 8.906, 24.896], [3.608, 5.32, 21.235], [5.345, 6.209, 17.032], [0.327, 7.81, 21.072], [1.948, 1.26, 22.881], [8.925, 1.479, 20.762], [0.208, 2.397, 20.558], [3.618, 2.662, 21.012], [5.452, 3.981, 23.081], [5.373, 2.785, 19.13], [8.953, 3.985, 23.085], [5.256, 6.676, 20.819], [6.597, 5.042, 15.254], [3.702, 1.214, 24.836], [0.201, 6.466, 24.846], [3.704, 10.346, 23.365], [8.0, 2.017, 18.733], [7.202, 6.465, 24.841], [1.953, 3.984, 23.08], [4.947, 0.4, 18.918], [7.283, 2.784, 21.026], [1.928, 10.144, 19.456], [5.518, 1.406, 20.751], [0.205, 3.655, 24.895], [8.81, 8.062, 19.532], [5.452, 7.76, 24.471], [0.201, 10.348, 23.366], [7.163, 4.136, 19.512], [7.201, 3.655, 24.897], [0.023, 10.483, 21.24], [0.201, 8.908, 24.894], [8.95, 1.261, 22.885], [3.906, 3.791, 17.22], [3.738, 4.034, 19.491], [7.174, 5.732, 21.182], [2.616, 2.247, 18.81], [0.113, 9.185, 19.67], [9.135, 6.412, 20.738], [8.951, 7.761, 24.472], [8.953, 6.512, 22.887], [3.703, 6.464, 24.843], [5.451, 2.509, 24.471], [5.45, 1.26, 22.885], [0.202, 1.214, 24.838], [1.927, 1.434, 20.677], [7.2, 8.906, 24.896], [1.156, 0.798, 15.566], [5.45, 6.508, 22.888], [0.308, 5.291, 21.263], [8.952, 2.509, 24.471], [1.951, 7.762, 24.475], [9.486, 0.22, 18.854], [8.892, 5.042, 19.401], [0.202, 5.1, 23.372], [5.453, 9.231, 23.079], [3.703, 5.098, 23.37], [7.203, 1.213, 24.842], [3.833, 9.332, 19.497], [7.202, 5.096, 23.37], [1.951, 6.512, 22.89], [1.952, 2.509, 24.467], [7.203, 10.347, 23.368], [3.702, 3.655, 24.895], [2.708, 2.992, 13.885], [2.079, 6.327, 16.528], [2.813, 9.827, 14.262], [4.995, 8.662, 12.688], [3.127, 6.915, 12.776], [5.705, 8.195, 19.55], [8.473, 0.852, 17.833], [3.317, 1.842, 14.799], [9.137, 1.293, 16.558], [3.304, 7.986, 18.002], [7.132, 4.428, 17.494], [7.41, 10.288, 17.53], [4.431, 7.273, 14.795], [6.713, 5.649, 16.699], [4.524, 7.352, 13.298], [3.376, 0.258, 16.591], [2.599, 0.374, 15.246], [3.85, 5.445, 15.795], [2.19, 6.951, 17.89], [2.463, 5.774, 18.954], [3.529, 4.23, 14.141], [1.247, 3.168, 14.259], [5.515, 6.228, 12.842], [8.885, 3.581, 14.987], [0.914, 7.593, 18.464], [7.252, 8.329, 18.206]]}, "structure_after_r2SCAN": {"cell_angstrom": [10.5, 10.5, 30.0], "elements": "Si O O O O Si Si O O O Si O Si O O Si Si O Si Si O O O O O O O Si O O Si O O O O O O O Si O Si Si O O Si O Si O O O O Si O O O O Si O O O Si O O Si O O Si O O Si Si Si O O O O Hf O O Hf Hf O O O O O Hf O O O O O Hf O O O Hf O O O O O O Hf O O Hf Hf Hf O O O O O Hf O O Hf Hf Hf O O Hf O O Hf O O O O Hf Hf O O Hf O Hf O Hf Hf O Hf Hf O P O O O O O P O O O O O O P P O P In P O O O O O O In", "tags": "11111010010010001101010101001101001111001001101010010010000111100101101111211121121112111212112221221111212212122111111222222121212211222212222211111111111111111111111111", "positions_angstrom": [[7.714, 4.157, 14.323], [6.736, 9.901, 11.595], [1.336, 7.989, 11.205], [9.251, 9.496, 12.138], [7.023, 5.001, 11.265], [1.683, 9.349, 5.826], [9.114, 7.003, 9.442], [3.358, 4.165, 8.422], [4.925, 0.256, 5.584], [8.38, 8.332, 9.961], [9.61, 0.079, 6.011], [5.833, 0.377, 8.051], [4.034, 2.075, 11.302], [0.012, 7.313, 8.703], [5.95, 8.423, 5.255], [5.747, 9.278, 8.321], [8.744, 2.329, 9.9], [2.797, 2.496, 12.375], [7.364, 8.308, 6.099], [6.58, 3.487, 11.656], [2.105, 6.207, 7.67], [8.156, 5.496, 13.554], [8.967, 1.576, 5.833], [9.677, 1.31, 13.215], [4.511, 8.769, 7.375], [5.428, 8.959, 9.848], [7.072, 8.589, 7.682], [4.584, 9.181, 5.781], [9.504, 1.018, 10.493], [3.591, 7.51, 21.007], [1.116, 0.447, 8.132], [4.999, 3.36, 11.41], [8.209, 4.13, 6.523], [3.106, 8.949, 5.103], [7.586, 7.56, 12.247], [1.154, 5.371, 11.861], [7.36, 2.463, 10.72], [4.795, 0.771, 11.777], [8.014, 2.541, 6.755], [8.266, 6.064, 8.423], [7.945, 8.886, 11.43], [0.682, 6.831, 7.298], [0.907, 7.991, 6.22], [1.094, 0.061, 11.954], [5.059, 9.66, 11.352], [1.533, 2.036, 8.117], [10.01, 0.386, 11.913], [8.243, 2.182, 8.327], [1.206, 4.834, 9.45], [2.145, 10.183, 7.138], [6.48, 2.259, 6.347], [1.841, 9.536, 10.918], [10.131, 0.107, 7.568], [10.202, 5.732, 6.642], [6.904, 3.243, 13.255], [7.892, 6.78, 5.93], [8.597, 5.654, 6.874], [3.987, 2.076, 7.157], [8.492, 9.428, 5.691], [9.525, 6.067, 10.693], [0.13, 4.883, 10.63], [3.195, 6.303, 10.272], [9.751, 3.527, 10.422], [5.31, 1.259, 6.788], [0.48, 10.253, 5.132], [3.428, 1.961, 9.825], [3.064, 2.584, 8.355], [1.322, 10.138, 9.508], [3.405, 9.457, 11.051], [2.675, 5.5, 8.99], [2.152, 6.635, 11.525], [7.124, 6.093, 12.448], [5.511, 4.945, 19.623], [7.718, 6.566, 17.001], [2.052, 8.911, 23.241], [7.289, -0.103, 21.308], [10.176, 1.915, 14.942], [3.962, -0.264, 21.384], [9.051, 8.911, 23.24], [4.19, 1.547, 17.754], [1.943, 6.232, 21.021], [3.802, 8.585, 25.054], [3.708, 5.0, 21.394], [5.358, 5.933, 17.173], [0.419, 7.517, 21.262], [2.048, 0.938, 23.04], [9.036, 1.174, 20.915], [0.323, 2.082, 20.767], [3.746, 2.336, 21.181], [5.551, 3.659, 23.24], [5.487, 2.473, 19.29], [9.052, 3.663, 23.243], [5.358, 6.354, 20.981], [6.597, 4.8, 15.392], [3.801, 0.892, 24.994], [0.3, 6.144, 25.004], [3.803, 10.024, 23.523], [8.148, 1.742, 18.89], [7.302, 6.143, 24.999], [2.052, 3.662, 23.238], [5.018, 0.084, 19.056], [7.386, 2.473, 21.174], [2.031, 9.826, 19.627], [5.622, 1.097, 20.9], [0.304, 3.333, 25.053], [8.906, 7.766, 19.685], [5.551, 7.438, 24.63], [0.3, 10.026, 23.524], [7.268, 3.818, 19.635], [7.3, 3.333, 25.055], [0.095, 10.159, 21.398], [0.3, 8.586, 25.053], [9.049, 0.939, 23.043], [4.002, 3.483, 17.363], [3.855, 3.722, 19.631], [7.28, 5.419, 21.346], [2.723, 1.944, 18.988], [0.206, 8.879, 19.839], [9.229, 6.105, 20.885], [9.051, 7.439, 24.63], [9.052, 6.19, 23.046], [3.803, 6.142, 25.002], [5.551, 2.187, 24.629], [5.549, 0.938, 23.043], [0.301, 0.892, 24.996], [2.049, 1.12, 20.826], [7.3, 8.584, 25.054], [1.183, 0.656, 15.574], [5.549, 6.186, 23.046], [0.405, 4.989, 21.415], [9.051, 2.187, 24.629], [2.05, 7.44, 24.634], [9.65, -0.056, 18.953], [8.99, 4.743, 19.543], [0.302, 4.778, 23.531], [5.552, 8.909, 23.238], [3.802, 4.776, 23.528], [7.302, 0.892, 25.0], [3.935, 9.009, 19.673], [7.302, 4.775, 23.528], [2.05, 6.19, 23.049], [2.052, 2.188, 24.626], [7.303, 10.026, 23.526], [3.801, 3.334, 25.054], [2.71, 2.852, 13.871], [2.144, 6.017, 16.711], [2.794, 9.612, 14.308], [4.968, 8.56, 12.757], [3.133, 6.798, 12.806], [5.816, 7.891, 19.738], [8.626, 0.599, 17.952], [3.314, 1.634, 14.675], [9.236, 1.094, 16.673], [3.38, 7.695, 18.163], [7.169, 4.16, 17.629], [7.556, 10.036, 17.664], [4.397, 7.113, 14.864], [6.736, 5.385, 16.846], [4.51, 7.244, 13.364], [3.42, 0.149, 16.567], [2.617, 0.223, 15.224], [3.915, 5.232, 15.859], [2.301, 6.622, 18.073], [2.624, 5.448, 19.115], [3.559, 4.054, 14.211], [1.256, 3.034, 14.284], [5.54, 6.146, 12.928], [8.891, 3.421, 15.09], [1.039, 7.21, 18.743], [7.348, 8.089, 18.364]]}, "run_times": ["melt and quench of 2 cells with the learned potential PET-MAD, 64 runs (170 atoms): 2,141 to 4,055 s each on 4 vCPUs (AMD EPYC, Intel Xeon).", "r²SCAN relaxation, 128 runs (170 atoms): 120 to 1,456 s each on 16 vCPUs (AMD EPYC, Intel Xeon).", "HSE06 single point, 4 runs (170 atoms): 403 to 1,291 s each on 16 vCPUs (AMD EPYC, Intel Xeon)."]}